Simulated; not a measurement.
{"formula": "TiO2", "space_group": "Pbcn", "property": "point defect", "of": {"defect": "S on O's site"}, "method": {"name": "DD-RSH-CAM supercell at one k-point, with the atoms held where r²SCAN left them after a search in PBEsol, and corrected for its size", "program": "VASP 6.6.1, with our DFT code for the band gap and the permittivities, and pydefect 0.10.1 for the correction", "known_error": "This sort of defect wasn't checked systematically, but donors' levels deeper than 0.1 eV were 0.4 eV from measured ones on average, and anion vacancies' 0.2 eV."}, "notes": ["Charges from +4 to −2 were calculated, in a supercell of 96 atoms whose images lie 10.6 Å apart. There, at one mean-value k-point, away from Γ, VASP relaxed 23 defect structures with PBEsol, and then, with r²SCAN, the best at each charge that the defect held. A relaxation stops, often at its first step in the second functional, once it is predicted to gain under 4 meV more in the first or 8 meV in the second, and that gain is counted. One that runs out of steps may have up to 50 meV left. The size correction (after Kumagai and Oba) uses a static permittivity of 31 to 88 by axis.", "No charge more positive than +4 was calculated, though it may reach one, so a level may be missing. An electron that might trap itself beside it wasn't sought. Only the nearest neighbours are listed, so longer bonds may be left out.", "The remaining notes are on the crystal's structure and ground state.", "A real form can lie above another if it is made at high pressure or temperature. DFT can also misrank two forms, as r²SCAN puts rutile above anatase, and hcp Co above bcc.", "In a wide-gap oxide of Ti, V, Nb, Ta, Mo or W, the gap in r²SCAN is typically 0 to 15% below the measured edge of absorption, by our tests."], "caution": "Some of these results are doubtful; see the notes after them.", "values": {"host_band_gap_eV": 4.88, "stable_charges": [4, 0], "further_charges_may_be_stable": true, "transition_levels": [{"charges": "+4/0", "above_valence_band_eV": 2.99, "below_conduction_band_eV": 1.89}]}, "structure": {"cell": {"a": 4.545, "b": 5.513, "c": 4.894}, "sites": [["Ti", "4c", 0, 0.1757, 0.25], ["O", "8d", 0.2289, 0.1182, 0.5808]], "relaxed_in": "r²SCAN", "starting_structure": "a measured one from the Crystallography Open Database"}, "ground_state": {"method": "r²SCAN", "program": "our DFT code", "energy_above_hull_meV_per_atom": 8, "magnetic_order": "none"}, "notes_on_the_results": {"notes": ["VASP then ran DD-RSH-CAM on five of the defect's structures and on the perfect cell, with the atoms held. Those are the states that were stable in r²SCAN or might become so, and the hybrid hasn't tested any other charge. The valence-band top is the perfect cell's highest level, moved by r²SCAN's step from its k-point to the true top, and the gap of 4.9 eV is DD-RSH-CAM's by our DFT code. DD-RSH-CAM's share of exact exchange falls from 100% at short range to 15% at long range, which is the inverse of the crystal's electronic permittivity, and is half way between at 0.3 Å. Where a band edge is made of d levels whose shell isn't full, DD-RSH-CAM's gap can be far too wide: by 1 to 3 eV in the monoxides from MnO to NiO (Liu et al., 2020, J. Phys.: Condens. Matter 32, 015502). In our tests it is 0.7 eV too wide in TiO₂, whose shell is empty, and in LiCoO₂, whose cobalt has no moment, it is 6.5 eV where HSE06 gives 4.2.", "As the Fermi level rises through the gap, the defect's charge goes from +4 to 0. (+4/0) lies 2.99 eV above the valence-band top and 1.89 eV below the conduction-band bottom. It takes more than one electron at once (negative U), and there the charge +3 lies 1.35 eV higher, +2 lies 0.15 eV higher and +1 lies 0.64 eV higher. No negative state was found to be stable in the gap.", "Counting from the valence-band top, the study from r²SCAN's energies, in HSE06's gap of 4.2 eV, has (+4/+2) at 2.30 eV; (+2/0) at 2.37 eV. That puts (+4/+2) 1.90 eV and (+2/0) 1.82 eV below HSE06's conduction-band bottom.", "At a charge of 0, it has 4 Ti at 2.27 to 2.71 Å and 4 O at 2.70 to 2.74 Å, where O had 3 Ti at 1.87 to 2.10 Å and 4 O at 2.58 to 2.90 Å, and lies 0.4 Å off the site. At a charge of +4, it has 2 O at 1.57 Å, where O had 3 Ti at 1.87 to 2.10 Å (of which 3 Ti are now 2.40 to 3.62 Å away), and lies 1.5 Å off the site, and one Ti atom has moved 1.3 Å away from the defect's site.", "At a charge of +4, DD-RSH-CAM leaves a force of 1.0 eV/Å, net of any in the perfect cell, on an atom, so that state might gain up to some tenths of an eV by relaxing.", "The remaining notes are on the crystal's structure and ground state.", "The crystal lies 8 meV per atom above another structure of this formula, a measured one (COD 7206075) in space group I4_1/amd."]}, "run_times": {"this_property": ["Our DFT code, r²SCAN DFPT permittivity and Born charges with their ground state (12 atoms, 72 k-points, further k-points of its own for the field's response): 8 s on 16 vCPUs (AMD EPYC).", "Our DFT code, RPA@r²SCAN dielectric matrix at one q-point with its ground state (12 atoms, 4 k-points, 1,101 empty bands, 150 eV screening cutoff): 17 s on 16 vCPUs (AMD EPYC).", "Our DFT code, DD-RSH-CAM single point (12 atoms, 54 k-points): 21 s on 16 vCPUs (AMD EPYC).", "Our DFT code, DD-RSH-CAM's screened stand-in single point with band energies (12 atoms, 54 k-points, bands at 4 k-points): 43 s on 16 vCPUs (AMD EPYC).", "Our DFT code, r²SCAN single point (12 atoms, 72 k-points): 7 s on 4 vCPUs (AMD EPYC).", "Our DFT code, HSE06 single point with band energies (12 atoms, 54 k-points, bands at 4 k-points): 35 s on 16 vCPUs (AMD EPYC).", "Our DFT code, r²SCAN single point with band energies (12 atoms, 192 k-points, bands at 4 k-points): 8 s on 4 vCPUs (AMD EPYC).", "Our DFT code, r²SCAN DFPT Γ-point phonons, permittivity and Born charges with their ground state (12 atoms, 72 k-points, further k-points of its own for the field's response): 19 s on 16 vCPUs (AMD EPYC).", "pydefect, finite-size charge corrections, 28 runs: 2 to 4 s each on 4 vCPUs (AMD EPYC), summing to 72 s.", "Its runs, timed or not, include those on the perfect crystal, and the semilocal search for the defect's structures."]}}